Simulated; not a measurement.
{"formula": "Bi2Cu5B4O14", "space_group": "P-1", "property": "phonon spectrum", "method": {"name": "harmonic phonons by finite displacements in r²SCAN", "program": "The DFT code for the forces and phonopy 4.13 for the interpolation, with our own scripts for the force constants and sums", "known_error": "In our tests of r²SCAN on magnetic insulators, mostly with a U, the highest optical frequency at Γ, without any longitudinal shift, was typically 1% from the measured one and at worst 35% (17 crystals), and the entropy, which lacks the spins' part, up to 22% too low (4)."}, "notes": ["The force constants are from frozen waves at 8 distinct wavevectors, on a superlattice that is at least 7 Å across.", "The LO–TO splitting is from Born charges and ε∞ found by perturbation theory with PBEsol+U, on the crystal as relaxed in PBEsol+U, with a U of 7 eV on Cu, so the longitudinal modes and the highest frequency are less sure than the rest.", "The sums over the modes are given whether or not the crystal survives to each temperature, and leave out anharmonicity, thermal expansion and the spins' part.", "The forces are those of its calculated ferrimagnetic order at 0 K.", "An instability between the calculated wavevectors could be missed, as could a weak one to a uniform strain.", "The Debye temperature is that of a Debye spectrum with the same mean frequency, and can lie far from the usual one, which rests on the sound waves.", "The dispersion's lines are in the reciprocal axes of the conventional cell, and run from Γ up to the wave that doubles the primitive cell. A point with * is interpolated, which is least sure for the lowest branches, and can make a real mode imaginary. At ζ = 0 the longitudinal modes have their shift for that direction. On a superlattice under 10 Å across, a low mode with * can be off by half or more, as one was in our test of HfVGe. Here the interpolation may well make the lowest modes too soft.", "Wavevectors q are in the reciprocal axes of the conventional cell.", "The vibrations are calculated without spin–orbit coupling, which can shift them with such heavy atoms.", "The remaining notes are on the crystal's structure and ground state.", "r²SCAN binds monovalent Cu in oxides too weakly against divalent Cu and the metal, by about 0.1 eV for each Cu atom in our test against measurement. So it makes Cu₂O unstable against CuO and Cu, though the real one is stable.", "r²SCAN can choose the wrong magnetic order, or give one to a crystal that really has none."], "caution": "Some of these results are doubtful; see the notes after them.", "structure": {"cell": {"a": 3.525, "b": 9.123, "c": 10.129, "alpha": 68.03, "beta": 81.93, "gamma": 83.18}, "sites": [["Bi", "2i", 0.0104, 0.3551, 0.3275], ["Cu", "1a", 0, 0, 0], ["Cu", "1e", 0.5, 0.5, 0], ["Cu", "1f", 0.5, 0, 0.5], ["Cu", "2i", 0.4494, 0.8216, 0.8475], ["B", "2i", 0.0124, 0.8663, 0.3087], ["B", "2i", 0.3672, 0.7053, 0.1683], ["O", "2i", 0.0663, 0.1273, 0.5585], ["O", "2i", 0.1023, 0.0116, 0.8086], ["O", "2i", 0.1454, 0.3431, 0.118], ["O", "2i", 0.215, 0.7298, 0.294], ["O", "2i", 0.3874, 0.8276, 0.0399], ["O", "2i", 0.4426, 0.8031, 0.6648], ["O", "2i", 0.4905, 0.5534, 0.178]], "relaxed_in": "r²SCAN", "starting_structure": "a calculated one from the Open Quantum Materials Database"}, "values": {"has_imaginary_modes": false, "highest_frequency_cm-1": 1414, "optical_frequencies_at_gamma_cm-1": [49, 50, 79, 84, 96, 101, 102, 103, 115, 118, 129, 130, 134, 149, 168, 172, 176, 182, 187, 193, 194, 204, 219, 224, 233, 253, 260, 265, 277, 316, 324, 338, 339, 382, 395, 400, 408, 422, 430, 452, 452, 462, 467, 474, 516, 532, 533, 550, 551, 574, 578, 589, 656, 659, 659, 678, 680, 693, 708, 709, 855, 865, 1001, 1016, 1205, 1210, 1288, 1296, 1312, 1333, 1344, 1400], "frequencies_at_zone_boundary_cm-1": {"q = (0, 1/2, 1/2)": [24, 37, 39, 54, 76, 76, 83, 91, 97, 103, 109, 115, 117, 129, 136, 136, 145, 150, 175, 176, 183, 189, 191, 200, 204, 213, 219, 232, 247, 250, 261, 306, 313, 327, 333, 344, 378, 390, 397, 410, 428, 431, 447, 458, 464, 469, 484, 520, 542, 542, 551, 560, 569, 575, 588, 656, 658, 660, 680, 680, 695, 710, 710, 854, 867, 1002, 1017, 1198, 1269, 1279, 1311, 1319, 1328, 1380, 1413], "q = (0, 0, 1/2)": [28, 35, 53, 54, 62, 72, 83, 87, 97, 106, 110, 111, 118, 125, 128, 141, 152, 161, 170, 182, 186, 189, 195, 199, 199, 212, 216, 229, 252, 258, 265, 302, 308, 329, 330, 348, 385, 386, 406, 412, 424, 431, 445, 457, 461, 483, 484, 528, 534, 548, 549, 556, 561, 576, 587, 658, 658, 659, 679, 680, 694, 708, 710, 855, 865, 1002, 1015, 1209, 1214, 1295, 1299, 1334, 1336, 1375, 1414], "q = (0, 1/2, 0)": [30, 39, 46, 56, 65, 76, 81, 86, 98, 100, 107, 116, 121, 127, 133, 143, 150, 168, 172, 175, 180, 186, 194, 200, 202, 215, 224, 226, 247, 254, 267, 299, 318, 331, 332, 341, 385, 388, 402, 413, 419, 432, 446, 455, 467, 484, 495, 525, 531, 542, 543, 548, 572, 578, 589, 656, 659, 659, 679, 680, 694, 708, 710, 855, 866, 1003, 1015, 1217, 1220, 1292, 1305, 1331, 1355, 1356, 1400], "q = (1/2, 0, 0)": [52, 68, 68, 73, 89, 93, 94, 104, 107, 111, 117, 124, 124, 137, 143, 144, 159, 160, 165, 177, 187, 198, 201, 219, 223, 238, 241, 244, 250, 252, 288, 298, 315, 324, 328, 346, 383, 398, 409, 419, 422, 431, 439, 439, 446, 473, 492, 517, 533, 536, 549, 555, 572, 573, 584, 652, 672, 673, 683, 710, 712, 725, 726, 851, 862, 1002, 1014, 1196, 1200, 1272, 1282, 1303, 1303, 1323, 1340], "q = (1/2, 1/2, 1/2)": [53, 66, 68, 71, 80, 85, 92, 97, 107, 111, 124, 129, 134, 136, 138, 152, 160, 170, 170, 177, 188, 201, 205, 213, 216, 229, 236, 248, 263, 266, 271, 273, 318, 323, 342, 346, 398, 405, 405, 409, 423, 433, 434, 436, 459, 460, 491, 517, 532, 538, 548, 548, 573, 577, 590, 650, 672, 672, 683, 709, 713, 725, 725, 852, 861, 1000, 1016, 1196, 1198, 1276, 1280, 1299, 1304, 1324, 1340], "q = (1/2, 0, 1/2)": [58, 64, 68, 73, 85, 90, 93, 102, 102, 107, 109, 126, 134, 138, 142, 154, 154, 167, 170, 175, 185, 190, 213, 213, 217, 238, 240, 242, 264, 265, 275, 300, 315, 323, 324, 344, 393, 401, 410, 415, 416, 434, 437, 440, 446, 473, 481, 523, 525, 538, 555, 556, 566, 576, 591, 651, 671, 673, 683, 709, 712, 725, 725, 852, 862, 1000, 1016, 1195, 1200, 1272, 1281, 1303, 1304, 1323, 1338], "q = (1/2, 1/2, 0)": [59, 63, 70, 72, 79, 89, 94, 97, 108, 113, 125, 128, 133, 138, 143, 151, 155, 162, 167, 178, 195, 196, 205, 209, 211, 228, 245, 246, 258, 258, 269, 294, 322, 324, 330, 340, 391, 402, 406, 416, 427, 429, 434, 443, 455, 468, 493, 527, 532, 537, 538, 556, 564, 577, 587, 653, 672, 673, 683, 710, 712, 725, 725, 851, 862, 1001, 1015, 1198, 1198, 1276, 1279, 1300, 1305, 1322, 1341]}, "dispersion_cm-1": {"(ζ, 0, 0)": {"ζ = 0": [0, 0, 0, 49, 50, 79, 93, 96, 101, 103, 113, 115, 119, 130, 131, 135, 149, 168, 173, 176, 182, 189, 194, 195, 215, 219, 223, 236, 254, 260, 274, 285, 316, 324, 338, 340, 382, 395, 408, 422, 427, 436, 452, 454, 465, 474, 477, 516, 532, 538, 551, 555, 574, 578, 589, 656, 659, 661, 680, 683, 701, 708, 710, 855, 865, 1001, 1017, 1205, 1229, 1288, 1297, 1312, 1333, 1344, 1400], "ζ = 1/4*": [33, 48, 56, 70, 74, 76, 88, 97, 102, 106, 115, 120, 125, 129, 143, 149, 150, 159, 170, 176, 191, 193, 201, 208, 220, 227, 231, 237, 253, 267, 275, 293, 309, 326, 327, 345, 388, 397, 404, 412, 427, 433, 442, 447, 463, 474, 491, 523, 529, 543, 546, 553, 571, 572, 587, 652, 666, 669, 684, 698, 708, 715, 715, 852, 863, 1001, 1016, 1198, 1214, 1278, 1289, 1305, 1315, 1334, 1369], "ζ = 1/2": [52, 68, 68, 73, 89, 93, 94, 104, 107, 111, 117, 124, 124, 137, 143, 144, 159, 160, 165, 177, 187, 198, 201, 219, 223, 238, 241, 244, 250, 252, 288, 298, 315, 324, 328, 346, 383, 398, 409, 419, 422, 431, 439, 439, 446, 473, 492, 517, 533, 536, 549, 555, 572, 573, 584, 652, 672, 673, 683, 710, 712, 725, 726, 851, 862, 1002, 1014, 1196, 1200, 1272, 1282, 1303, 1303, 1323, 1340]}, "(0, ζ, 0)": {"ζ = 0": [0, 0, 0, 49, 50, 79, 84, 96, 101, 102, 110, 115, 122, 130, 130, 135, 149, 169, 172, 176, 183, 193, 194, 194, 210, 219, 223, 234, 254, 260, 265, 277, 316, 327, 338, 339, 382, 395, 400, 422, 422, 430, 452, 453, 462, 474, 497, 516, 532, 539, 551, 553, 575, 578, 589, 656, 659, 659, 680, 680, 694, 708, 710, 855, 865, 1001, 1017, 1205, 1230, 1288, 1303, 1333, 1344, 1374, 1400], "ζ = 1/4*": [18, 31, 42, 48, 52, 78, 83, 92, 97, 103, 110, 112, 123, 129, 130, 138, 151, 169, 172, 177, 182, 189, 193, 197, 204, 222, 224, 227, 246, 256, 270, 287, 322, 329, 332, 338, 383, 393, 400, 418, 420, 431, 448, 455, 464, 482, 494, 521, 532, 539, 547, 551, 574, 578, 589, 656, 659, 659, 679, 680, 694, 708, 710, 855, 865, 1001, 1017, 1209, 1227, 1289, 1304, 1332, 1349, 1366, 1400], "ζ = 1/2": [30, 39, 46, 56, 65, 76, 81, 86, 98, 100, 107, 116, 121, 127, 133, 143, 150, 168, 172, 175, 180, 186, 194, 200, 202, 215, 224, 226, 247, 254, 267, 299, 318, 331, 332, 341, 385, 388, 402, 413, 419, 432, 446, 455, 467, 484, 495, 525, 531, 542, 543, 548, 572, 578, 589, 656, 659, 659, 679, 680, 694, 708, 710, 855, 866, 1003, 1015, 1217, 1220, 1292, 1305, 1331, 1355, 1356, 1400]}, "(0, 0, ζ)": {"ζ = 0": [0, 0, 0, 49, 50, 79, 84, 96, 101, 102, 109, 115, 119, 130, 131, 139, 149, 169, 173, 176, 183, 190, 194, 194, 205, 219, 223, 234, 253, 260, 265, 277, 316, 325, 338, 345, 382, 395, 401, 413, 422, 439, 452, 453, 462, 474, 488, 516, 532, 537, 551, 560, 575, 578, 591, 656, 659, 659, 679, 680, 694, 708, 710, 855, 865, 1001, 1016, 1205, 1219, 1288, 1298, 1333, 1335, 1399, 1400], "ζ = 1/4*": [16, 30, 43, 47, 53, 79, 84, 91, 97, 104, 109, 115, 117, 126, 129, 142, 149, 167, 170, 183, 184, 186, 194, 198, 201, 217, 221, 231, 251, 259, 267, 284, 320, 325, 337, 342, 382, 393, 401, 413, 423, 435, 448, 455, 461, 479, 486, 523, 533, 539, 551, 558, 570, 576, 589, 657, 659, 659, 679, 680, 694, 708, 710, 855, 865, 1001, 1016, 1207, 1217, 1292, 1298, 1333, 1336, 1384, 1410], "ζ = 1/2": [28, 35, 53, 54, 62, 72, 83, 87, 97, 106, 110, 111, 118, 125, 128, 141, 152, 161, 170, 182, 186, 189, 195, 199, 199, 212, 216, 229, 252, 258, 265, 302, 308, 329, 330, 348, 385, 386, 406, 412, 424, 431, 445, 457, 461, 483, 484, 528, 534, 548, 549, 556, 561, 576, 587, 658, 658, 659, 679, 680, 694, 708, 710, 855, 865, 1002, 1015, 1209, 1214, 1295, 1299, 1334, 1336, 1375, 1414]}}, "density_of_states": {"bin_width_cm-1": 100, "percent_of_modes": [11, 19, 12, 8, 12, 11, 7, 4, 3, 0, 3, 1, 4, 5, 0]}, "mean_frequency_cm-1": 467, "mean_frequency_by_element_cm-1": {"Bi": 107, "Cu": 212, "B": 891, "O": 489}, "debye_temperature_of_the_mean_frequency_K": 896, "widest_gap_cm-1": 176, "branch_groups": [{"branches": 36, "range_cm-1": [0, 348], "kinetic_energy_percent": {"O": 42, "Cu": 36, "Bi": 16}}, {"branches": 19, "range_cm-1": [378, 591], "kinetic_energy_percent": {"O": 86}}, {"branches": 8, "range_cm-1": [650, 726], "kinetic_energy_percent": {"O": 55, "B": 44}}, {"branches": 2, "range_cm-1": [850, 867], "kinetic_energy_percent": {"O": 86, "B": 13}}, {"branches": 1, "range_cm-1": [1000, 1003], "kinetic_energy_percent": {"O": 96}}, {"branches": 1, "range_cm-1": [1014, 1018], "kinetic_energy_percent": {"O": 97}}, {"branches": 8, "range_cm-1": [1194, 1414], "kinetic_energy_percent": {"B": 70, "O": 30}}], "zero_point_energy_meV_per_atom": 86.9, "vibrational_free_energy_meV_per_atom": {"50 K": 87, "100 K": 85, "200 K": 75, "298 K": 58, "600 K": -24, "1000 K": -185}, "vibrational_entropy_J_per_K_mol_atoms": {"50 K": 1.9, "100 K": 5.7, "200 K": 13.0, "298 K": 19.1, "600 K": 32.7, "1000 K": 44.3}, "isochoric_heat_capacity_J_per_K_mol_atoms": {"50 K": 3.5, "100 K": 7.7, "200 K": 13.4, "298 K": 16.9, "600 K": 21.7, "1000 K": 23.6}, "isochoric_specific_heat_at_298_K_J_per_g_K": 0.421, "mean_on_site_force_constant_N_per_m": {"Bi": 210, "Cu": 234, "B": 615, "O": 312}, "rms_displacement_along_one_axis_at_298_K_Å": null, "rms_displacement_along_one_axis_at_0_K_Å": null, "rms_displacement_by_axis_at_298_K_Å": null}, "ground_state": {"method": "r²SCAN", "program": "dft", "energy_above_hull_meV_per_atom": 28, "magnetic_order": "ferrimagnetic"}, "notes_on_the_results": {"notes": ["No mode is imaginary at the wavevectors that were calculated. Between them the interpolation dips to 17i cm⁻¹ in a few modes, which is probably its own error. Calculated directly at q = (1/8, 1/8, 1/8), where it gave 15i, the lowest mode is 20 cm⁻¹.", "The optical frequencies at Γ are without the shift of the longitudinal modes, which takes none above the highest.", "The zone's boundary is listed only where a wave doubles the cell. The softest mode there has 59% of its kinetic energy on Bi, 25% on Cu and 15% on O, and moves the atoms mostly along a.", "The displacements are unsettled and may be far off, and the sums at 50 to 200 K are less sure than the rest, since they rest on the longest waves, which the interpolation makes too soft.", "The remaining notes are on the crystal's structure and ground state.", "The crystal's relaxation began in space group P1 with 25 atoms in the primitive cell, and ended within 0.03 Å of the higher symmetry of space group P-1.", "Without a U, the gap in r²SCAN of a compound with moments on an open d shell can be several times too narrow."]}, "run_times": {"this_property": ["r²SCAN single point, 400 runs (spin-polarised): from 31 s (25 atoms, 128 k-points) to 14 min (200 atoms, 12 k-points) on 16 vCPUs, summing to 18 h.", "PBEsol+U single point, 3 runs (25 atoms, spin-polarised): from 17 s (42 k-points) to 28 s (144 k-points) on 16 vCPUs (AMD EPYC), summing to 62 s.", "PBEsol+U search for the lowest filling of the orbitals (25 atoms, 12 k-points, spin-polarised, light settings): 40 s on 4 vCPUs (AMD EPYC).", "PBEsol+U relaxation (25 atoms, 42 k-points, spin-polarised, 9 steps): 42 s on 16 vCPUs (AMD EPYC).", "PBEsol+U single point with band energies, 2 runs (25 atoms, 144 k-points, spin-polarised): 27 s (bands at 30 k-points) and 44 s (bands at 132 k-points) on 16 vCPUs (AMD EPYC).", "PBEsol+U DFPT permittivity and Born charges with their ground state (25 atoms, 60 k-points, further k-points of its own for the field's response, spin-polarised): 3.0 min on 16 vCPUs (AMD EPYC).", "phonopy, phonon spectrum and thermal properties from given force constants (25 atoms): 13 s on 4 vCPUs (AMD EPYC).", "phonopy, phonon density of states from given force constants (25 atoms): 5 s on 4 vCPUs (AMD EPYC).", "phonopy, phonon dispersion from given force constants (25 atoms): 2 s on 4 vCPUs (AMD EPYC).", "Together these used 288 vCPU-hours."]}}